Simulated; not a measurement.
{"formula": "Mo2O2(PO4)(P2O7)", "space_group": "P2_1/c", "property": "relaxed structure and formation energy", "method": {"name": "r²SCAN+U (U = 2.7 eV on Mo)", "program": "dft", "known_error": "On oxides and halides with a U in our tests, it missed measured formation enthalpies by 0.03 eV per atom and volumes by 1% on average. Its competing phases and elements may have used any of our builds. Put on one zero, their energies agreed within 0.13 meV per atom in nine of ten, but about one magnetic run in fifty ended in another state."}, "notes": ["DFT took every step of the relaxation. No distortion of lower symmetry was looked for, except any that an order of spins or orbitals brings, so the crystal may be unstable against one.", "The hull is built from a list of measured and predicted phases of these elements, in the same method. Most of those were relaxed by a learned potential and then loosely by DFT, which in a few left the potential's cell as it was.", "The energies of the metals with a U, and of O₂, F₂ and Cl₂, each have a shift that is fitted to measured formation enthalpies.", "A label such as Mo1 counts that element's sites, in the structure's order.", "The formation energy is relative to Mo's fitted energy, black P (measured enthalpies usually start from red P or else from white P, which lies higher) and O₂'s fitted energy.", "The gap in r²SCAN+U may be too narrow, but a U on Mo or W can also open a gap in a crystal that is really a metal.", "r²SCAN+U can choose the wrong magnetic order, or give one to a crystal that really has none.", "A U can give moments to a compound with one d electron that really has none, as it does the metal SrVO₃, and VO₂, whose ions really pair."], "caution": "Some of these results are doubtful; see the notes after them.", "structure": {"cell": {"a": 9.765, "b": 18.918, "c": 6.349, "beta": 106.01}, "sites": [["Mo", "4e", 0.0674, 0.158, 0.3748], ["Mo", "4e", 0.384, 0.629, 0.8106], ["P", "4e", 0.0351, 0.6765, 0.6658], ["P", "4e", 0.2908, 0.5903, 0.267], ["P", "4e", 0.3096, 0.0349, 0.5112], ["O", "4e", 0.0512, 0.1559, 0.6747], ["O", "4e", 0.0584, 0.158, 0.0661], ["O", "4e", 0.0622, 0.7434, 0.1788], ["O", "4e", 0.1337, 0.6081, 0.217], ["O", "4e", 0.1565, 0.0677, 0.418], ["O", "4e", 0.1705, 0.6348, 0.7134], ["O", "4e", 0.2128, 0.208, 0.443], ["O", "4e", 0.2971, 0.5066, 0.2225], ["O", "4e", 0.3413, 0.5142, 0.8477], ["O", "4e", 0.3685, 0.6273, 0.1227], ["O", "4e", 0.3746, 0.5986, 0.5041], ["O", "4e", 0.4099, 0.0955, 0.5892], ["O", "4e", 0.4207, 0.7141, 0.8024]], "relaxed_in": "r²SCAN+U (U = 2.7 eV on Mo)", "before_relaxation": {"source": "a calculated one from the Materials Project", "space_group": "P2_1", "cell": {"a": 6.436, "b": 19.234, "c": 9.905, "beta": 106.49}, "sites": [["Mo", "2a", 0.0611, 0, 0.3806], ["Mo", "2a", 0.1295, 0.7157, 0.0615], ["Mo", "2a", 0.3685, 0.0307, 0.9318], ["Mo", "2a", 0.4369, 0.7451, 0.611], ["P", "2a", 0.0176, 0.2822, 0.2965], ["P", "2a", 0.0903, 0.5491, 0.9679], ["P", "2a", 0.2383, 0.9067, 0.6897], ["P", "2a", 0.2604, 0.8391, 0.303], ["P", "2a", 0.4112, 0.1961, 0.0376], ["P", "2a", 0.484, 0.4633, 0.7116], ["O", "2a", 0.0264, 0.8654, 0.6991], ["O", "2a", 0.0349, 0.7636, 0.8598], ["O", "2a", 0.0411, 0.5079, 0.833], ["O", "2a", 0.0548, 0.0855, 0.42], ["O", "2a", 0.0669, 0.0287, 0.946], ["O", "2a", 0.0758, 0.6286, 0.9389], ["O", "2a", 0.0954, 0.8879, 0.3315], ["O", "2a", 0.1234, 0.7457, 0.6248], ["O", "2a", 0.1628, 0.9658, 0.5869], ["O", "2a", 0.1713, 0.8067, 0.1503], ["O", "2a", 0.1804, 0.2161, 0.9456], ["O", "2a", 0.2015, 0.6678, 0.2115], ["O", "2a", 0.2472, 0.4711, 0.6283], ["O", "2a", 0.2547, 0.2746, 0.3794], ["O", "2a", 0.2975, 0.0798, 0.7834], ["O", "2a", 0.3217, 0.5309, 0.0615], ["O", "2a", 0.3262, 0.94, 0.8417], ["O", "2a", 0.3359, 0.7797, 0.4051], ["O", "2a", 0.3746, 0.0001, 0.3664], ["O", "2a", 0.4037, 0.8576, 0.6625], ["O", "2a", 0.4231, 0.1161, 0.0592], ["O", "2a", 0.4306, 0.7183, 0.0466], ["O", "2a", 0.442, 0.6601, 0.5682], ["O", "2a", 0.4614, 0.2343, 0.1759], ["O", "2a", 0.4635, 0.9812, 0.1318], ["O", "2a", 0.4725, 0.8802, 0.294]]}}, "values": {"formation_energy_eV_per_atom": -2.223, "energy_above_hull_meV_per_atom": 1, "band_gap_eV": 0.8, "gap_is_direct": false, "least_direct_gap_eV": 0.87, "density_g_per_cm3": 2.9, "volume_Å3_per_atom": 15.66, "magnetic_order": "ferromagnetic", "kind_of_order_is_decided_in_this_method": false, "net_moment_μB_per_formula_unit": 1.0, "dimensions_of_bonding": 3, "is_polar": false, "nearest_neighbours_Å": {"P–O": 1.49, "Mo–O": 1.65}, "neighbours": {"Mo1": "6 O (1 at 1.66 and 5 at 1.90 to 2.11 Å) [MoO₆ octahedron, uneven bonds, angles 80 to 99°]", "Mo2": "6 O (1 at 1.65 and 5 at 2.01 to 2.24 Å) [MoO₆ octahedron, uneven bonds, angles 79 to 102°]", "P1, P2 and P3": "4 O at 1.49 to 1.61 Å", "O1, O2, O3, O4, O5, O6, O10, O11 and O12": "1 P at 1.50 to 1.58 Å and 1 Mo at 1.90 to 2.11 Å (P–O–Mo 134 to 165°)", "O7 and O13": "1 Mo at 1.65 to 1.66 Å", "O8": "2 P at 1.59 and 1.61 Å (130° apart)", "O9": "1 P at 1.49 Å and 1 Mo at 2.24 Å (P–O–Mo 140°)"}, "lowest_mixture_of_other_formulas": [{"formula": "Mo2P4O15", "space_group": "P2_1/c", "share_of_atoms": 0.583, "formation_energy_eV_per_atom": -2.276, "structure_is_from": "the Materials Project"}, {"formula": "Mo2O3(PO4)2", "space_group": "Pnma", "share_of_atoms": 0.417, "formation_energy_eV_per_atom": -2.151, "structure_is_by_analogy": true}], "energy_above_that_mixture_meV_per_atom": 1}, "notes_on_the_results": {"notes": ["Another state ties with parallel spins, which are shown by convention.", "The lowest orders that were compared lie within 1 meV per magnetic atom of each other, so in this method the crystal would order only below about 10 K, if at all, unless other pairs of spins couple more strongly.", "The crystal's relaxation began in space group P2_1 with 72 atoms in the primitive cell, and ended within 0.03 Å of the higher symmetry of space group P2_1/c.", "Through its 6 O, each Mo shares corners with 5 P. Through its 4 O, P1 shares corners with 4 Mo. Through their 4 O, P2 and P3 each share corners with 3 Mo and 1 P (P–O–P 130°).", "Started from a learned potential's guess instead, DFT ends with 20 of the 72 atoms over 0.15 Å from the places that are given, by up to 0.26 Å for O, and with other spins. That is 159 meV lower for all 72 atoms together.", "Another structure of this formula, one from Alexandria in space group P-1, is level with the crystal, and its volume is about 7% smaller.", "The magnetic order is undecided, since the lowest states are too close to rank with confidence.", "Occupations of the d shells' natural orbitals, out of 1 for each spin, with U = 2.7 eV on Mo: Mo2, majority 0.97, 0.42, 0.38 × 2, 0.30 and minority 0.39, 0.32, 0.31, 0.29, 0.15; Mo1, 0.42, 0.40, 0.39, 0.37, 0.32 in both spins.", "The electrons with a U may settle in several states, and this is the lowest that a search found in this cell.", "The band gap is indirect, from the zone-boundary point k = (0.5, 0, 0) to a point near k = (0.15, 0, −0.3). Both edges of the gap belong to the majority spin. The least direct gap within one spin lies at Γ. Here k is in the reciprocal axes of the conventional cell."]}, "run_times": {"relaxation_and_ground_state": ["The learned potential PET-MAD, first guess at the structure, which DFT may not use (72 atoms): 45 s on 4 vCPUs (AMD EPYC).", "r²SCAN+U single point, 2 runs (72 atoms, 10 k-points, spin-polarised): 10 to 11 s each on one H100 GPU.", "r²SCAN+U search for the lowest filling of the orbitals (72 atoms, 6 k-points, spin-polarised, light settings): 28 min on 16 vCPUs (Intel Xeon).", "r²SCAN+U search for the lowest filling of the orbitals, 3 runs (72 atoms, 6 k-points, spin-polarised, light settings): 2.8 to 8.8 min each on 4 vCPUs, summing to 15 min.", "r²SCAN+U relaxation, 10 runs (72 atoms): from 2.3 min (48 k-points, spin-polarised, 2 steps) to 12 min (48 k-points, spin-polarised, 15 steps) on 16 vCPUs, summing to 47 min.", "r²SCAN+U relaxation, 5 runs: from 8 s (72 atoms, 48 k-points, spin-polarised, 2 steps) to 21 s (144 atoms, 12 k-points, spin-polarised, 7 steps) on one H100 GPU, summing to 58 s.", "r²SCAN+U single point, 6 runs (spin-polarised): from 4 s (72 atoms, 12 k-points, light settings) to 10 s (144 atoms, 20 k-points) on one H100 GPU, summing to 42 s.", "r²SCAN+U single point, 12 runs (spin-polarised): from 15 s (72 atoms, 6 k-points, light settings) to 2.3 min (72 atoms, 48 k-points) on 16 vCPUs, summing to 16 min.", "r²SCAN+U single point, 25 runs (light settings): from 44 s (72 atoms, 12 k-points) to 9.2 min (144 atoms, 6 k-points, spin-polarised) on 4 vCPUs, summing to 96 min.", "r²SCAN+U single point with band energies, 2 runs (72 atoms, 48 k-points, spin-polarised): 3.5 min (bands at 20 k-points) and 6.8 min (bands at 43 k-points) on 16 vCPUs (AMD EPYC).", "Together these used 35 vCPU-hours and 2.0 min of an H100."]}}